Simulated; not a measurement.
{"formula": "Mg6Ir", "space_group": "Cmcm", "property": "plasma frequency and Fermi velocity", "method": {"name": "r²SCAN", "program": "The DFT code and BoltzTraP2 26.3.1", "known_error": "In our tests on 28 metals, its plasma frequencies missed the measured ones by 13% in the median and were mostly too high, most of all in the magnets Fe and FeSn, at 1.7 and 2.6 times the measured."}, "notes": ["BoltzTraP2 interpolated the bands from 2316 irreducible k-points. The sums over the Fermi surface are at 300 K, without spin–orbit coupling. The plasma frequency is Drude's, unscreened. All electrons are taken to have one mean free path λ, which isn't calculated. Correlations that make electrons heavier are left out."], "values": {"plasma_frequency_eV": 4.54, "rms_fermi_velocity_1e5_m_per_s": 6.01, "resistivity_times_mean_free_path_1e-16_ohm_m2": 15.5, "lowest_plasma_frequency_eV": 3.69, "highest_plasma_frequency_eV": 5.41, "resistivity_times_mean_free_path_along_best_axis_1e-16_ohm_m2": 11.8, "resistivity_times_mean_free_path_along_worst_axis_1e-16_ohm_m2": 20.8}, "structure": {"cell": {"a": 8.399, "b": 7.372, "c": 9.133}, "sites": [["Mg", "8e", 0.1717, 0, 0], ["Mg", "8f", 0, 0.3333, 0.0862], ["Mg", "8g", 0.1852, 0.7131, 0.25], ["Ir", "4c", 0, 0.0318, 0.25]], "relaxed_in": "r²SCAN", "starting_structure": "a calculated one from the Alexandria database"}, "ground_state": {"method": "r²SCAN", "program": "dft", "energy_above_hull_meV_per_atom": 42, "magnetic_order": "none"}, "notes_on_the_results": {"notes": ["The plasma frequency is 5.41 eV along c, 4.37 along b and 3.69 along a, with a root mean square of 4.54. On their own k-mesh, these sums have 0.44 states per eV and atom at the Fermi level.", "The resistivity times λ is 11.8 × 10⁻¹⁶ Ω m² along c, 16.6 along b and 20.8 along a, with a harmonic mean of 15.5."]}, "run_times": {"this_property": ["r²SCAN single point with band energies, 10 runs (14 atoms, 192 k-points): from 9 s (bands at 62 k-points) to 37 s (bands at 1,158 k-points) on 16 vCPUs (AMD EPYC), summing to 4.0 min.", "BoltzTraP2, band interpolation and Boltzmann transport, 5 runs (14 atoms, 6 bands): from 5 s (62 irreducible k-points) to 39 s (2,316 irreducible k-points) on 4 vCPUs (AMD EPYC), summing to 67 s.", "Together these used 68 vCPU-minutes."]}}